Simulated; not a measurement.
{"formula": "ZrMoO4", "space_group": "C2/m", "property": "a calculation that gave no result", "of": {"calculation": "magnetocrystalline anisotropy", "settings": {"functional": "r2SCAN", "self-consistent": false}}, "method": {"name": "magnetocrystalline anisotropy, for the crystal as relaxed in r²SCAN+U (U = 2.7 eV on Mo)", "program": "dft"}, "notes": ["The remaining notes are on the crystal's structure and ground state.", "The gap in r²SCAN+U may be too narrow, but a U on Mo or W can also open a gap in a crystal that is really a metal.", "r²SCAN+U can choose the wrong magnetic order, or give one to a crystal that really has none.", "With a U, an order of the d orbitals can distort a crystal far more than it really does."], "caution": "The crystal's structure or ground state is in some doubt; see the notes after the results.", "structure": {"cell": {"a": 6.772, "b": 6.723, "c": 3.236, "beta": 91.34}, "sites": [["Zr", "2a", 0, 0, 0], ["Mo", "2d", 0, 0.5, 0.5], ["O", "4h", 0, 0.1984, 0.5], ["O", "4i", 0.3116, 0, 0.0122]], "relaxed_in": "r²SCAN+U (U = 2.7 eV on Mo)", "starting_structure": "a calculated one from the Alexandria database"}, "ground_state": {"method": "r²SCAN+U", "program": "dft", "energy_above_hull_meV_per_atom": 67, "magnetic_order": "antiferromagnetic"}, "notes_on_the_results": {"notes": ["The anisotropy is not settled, since second variation couldn't be solved, and self-consistent runs alone aren't made for an order of so low a symmetry. The finest k-mesh has 120 points, with a smearing of 0.05 eV.", "The remaining notes are on the crystal's structure and ground state.", "The crystal's relaxation began in space group Cmmm with 6 atoms in the primitive cell, and didn't keep that symmetry.", "A U works against bonds between atoms of Mo or W, and favours moments in their place: in our tests with r²SCAN, it removed the pairs of MoO₂'s measured structure, and took the real La₂Mo₂O₇ from 9 to 67 meV per atom above the hull. Here such atoms have moments and lie near enough to bond, so those moments, the structure and any gap may be false, and the crystal may seem more stable than it is."]}, "run_times": {"this_calculation": ["r²SCAN single point with force-theorem magnetic anisotropy, stopped by an error (12 atoms, 70 k-points, spin-polarised): 21 s on 16 vCPUs (AMD EPYC).", "r²SCAN single point (12 atoms, 70 k-points, spin-polarised): 17 s on 4 vCPUs (AMD EPYC).", "r²SCAN single point (12 atoms, 120 k-points, spin-polarised): 14 s on 16 vCPUs (AMD EPYC).", "pymatgen, Ewald sums of magnetic dipoles: 1 s on 4 vCPUs (Intel Xeon).", "Together these used 11 vCPU-minutes."]}}